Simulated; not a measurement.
{"formula": "ZrTiSbP", "space_group": "P6_3mc", "property": "Mössbauer parameters", "of": {"nucleus": "121Sb"}, "method": {"name": "r²SCAN", "program": "dft", "known_error": "In our tests its isomer shifts missed 16 measured ones by 0.5 mm/s on average, and its quadrupole couplings missed 83 measured ones of various elements, three of them Sb's, by 10% in the median."}, "notes": ["The parameters are for atoms at rest. Velocities are for the γ ray of 37.13 keV. The coupling is eQVzz, for the ground level's tabulated quadrupole moment Q of −543 mb (Stone, IAEA, INDC(NDS)-0833, 2021).", "The isomer shift is against InSb, from the density at the nucleus by a straight line that is fitted to the measured shifts of 16 sites. In our tests that line put InSb itself at +0.47 mm/s, and not at zero. How well it ranks similar crystals hasn't been tested.", "Spin–orbit coupling is left out, which can move the gradients at and beside Sb. In our tests it moved some heavy elements' by next to nothing, and Bi's in Bi₂Se₃ by over half."], "values": {"sites": {"Sb": {"isomer_shift_mm_per_s": 1.07, "quadrupole_coupling_mm_per_s": 2.97, "Vzz_1e21_V_per_m2": -6.77, "asymmetry": 0, "Vzz_axis": "along c"}}}, "structure": {"cell": {"a": 3.744, "c": 12.943}, "sites": [["Zr", "2b", "1/3", "2/3", 0], ["Ti", "2b", "1/3", "2/3", 0.2964], ["Sb", "2b", "1/3", "2/3", 0.6559], ["P", "2a", 0, 0, 0.3893]], "relaxed_in": "r²SCAN", "starting_structure": "a calculated one from the Open Quantum Materials Database"}, "ground_state": {"method": "r²SCAN", "program": "dft", "energy_above_hull_meV_per_atom": 9, "magnetic_order": "none"}, "notes_on_the_results": {"notes": ["By Löwdin's projections, Sb's valence shell holds 1.58 s and 3.73 p electrons, of which the p orbital along the axis of Vzz holds 1.30 electrons, and the two across it 1.22 each on average. These counts move charge from anions to cations, so they compare only between sites with like neighbours, and to about 0.03 electron. In our tests an imbalance of under 0.2 electron followed the gradient poorly. In a few test crystals an s electron was worth about −19 mm/s of shift, and a p electron +1."]}, "run_times": {"this_property": ["r²SCAN single point with electric field gradients (8 atoms, 3,388 k-points): 16 s on 16 vCPUs (AMD EPYC).", "r²SCAN single point with electric field gradients (8 atoms, 1,445 k-points): 28 s on 4 vCPUs (AMD EPYC).", "r²SCAN single point (8 atoms, 676 k-points): 20 s on 4 vCPUs (AMD EPYC).", "Together these used 7.5 vCPU-minutes."]}}